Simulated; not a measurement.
{"formula": "CaCoF5", "space_group": "C2/m", "property": "effective masses", "method": {"name": "r²SCAN+U without spin–orbit coupling or phonons, as the bare bands' conductivity masses, averaged over each edge's carriers at 300 K", "program": "The DFT code and BoltzTraP2 26.3.1"}, "notes": ["A carrier's mass is the harmonic mean over directions.", "The distance to the next band is the least at one k-point, among the states within 0.1 eV of the edge.", "The masses are averaged over magnetic domains.", "The moments are held in their order, which a real crystal may have lost at 300 K. Another order, even of nearly the same energy, can halve or double a heavy mass.", "Values are capped at 50 mₑ. A heavier mass is only rough, and the interpolation's noise can make it far too light.", "These masses can depend strongly on the U, and with the same U two codes differed by a quarter in one of our tests. Real carriers in such a crystal may hop as small polarons, which are left out.", "The remaining notes are on the crystal's structure and ground state.", "In our tests on five chlorides and bromides, the gap in r²SCAN with a U was up to 1.5 eV too narrow. We have tested no fluoride, whose gap may be several eV too narrow.", "r²SCAN+U can choose the wrong magnetic order, or give one to a crystal that really has none."], "caution": "Some of these results are doubtful; see the notes after them.", "values": {"electron_mass_mₑ": "over 50", "electron_masses_by_direction_mₑ": {"normal to the bc plane": 35, "along c": "over 50", "along b": "over 50"}, "electron_density_of_states_mass_mₑ": 26, "effective_density_of_conduction_states_at_300_K_per_cm3": 3.3e+21, "distance_to_the_next_conduction_band_of_its_spin_eV": 0.0, "hole_mass_mₑ": 4.3, "hole_masses_by_direction_mₑ": {"normal to the bc plane": 1.9, "along c": 10, "along b": 15}, "hole_density_of_states_mass_mₑ": 13, "effective_density_of_valence_states_at_300_K_per_cm3": 1.2e+21, "distance_to_the_next_valence_band_of_its_spin_eV": 0.0}, "structure": {"cell": {"a": 10.341, "b": 3.854, "c": 6.508, "beta": 128.37}, "sites": [["Ca", "2a", 0, 0, 0], ["Co", "2d", 0, 0.5, 0.5], ["F", "2c", 0, 0, 0.5], ["F", "4i", 0.2735, 0, 0.289], ["F", "4i", 0.4896, 0, 0.1899]], "relaxed_in": "r²SCAN+U (U = 2.3 eV on Co)", "starting_structure": "a calculated one from the Open Quantum Materials Database"}, "ground_state": {"method": "r²SCAN+U", "program": "dft", "energy_above_hull_meV_per_atom": 23, "magnetic_order": "antiferromagnetic"}, "notes_on_the_results": {"notes": ["Electrons: 34.7 mₑ normal to the bc plane, 83 along c and 120 along b, with a harmonic mean of 61. Their density-of-states mass, with all bands and valleys, is 26.0 mₑ. At the edge's own wavevector, the next band of its spin lies 0.06 eV higher. Among the states within 0.1 eV of the edge, that vertical distance falls to zero.", "The magnetic cell is twice as large as the crystal's primitive cell. That folds the bands, so the next band can be the same one, brought from another wavevector.", "The remaining notes are on the crystal's structure and ground state.", "The crystal's relaxation began in space group P-1 with 7 atoms in the primitive cell, and ended within 0.03 Å of the higher symmetry of space group C2/m.", "The crystal lies 23 meV per atom above another structure of this formula, one from OQMD in space group C2/c."], "on_the_method": {"known_error": "We have no test on magnets or on bands as narrow as its electrons' and holes', whose masses depend strongly on the functional and the U, and whose real carriers often hop as small polarons."}}, "run_times": {"this_property": ["r²SCAN+U single point with band energies, 5 runs (14 atoms, 225 k-points, spin-polarised): from 22 s (bands at 65 k-points) to 45 s (bands at 320 k-points) on 16 vCPUs (AMD EPYC), summing to 2.8 min.", "BoltzTraP2, band interpolation and Boltzmann transport (14 atoms, 10 bands, 486 irreducible k-points): 12 s on 4 vCPUs (AMD EPYC).", "Together these used 46 vCPU-minutes."]}}